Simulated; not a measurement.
{"formula": "HfSiO4", "space_group": "I4_1/amd", "property": "elastic stiffness", "method": {"name": "r²SCAN, from the stresses under strains of about 1% with the atoms relaxed, at 0 K", "program": "dft", "known_error": "In our tests of r²SCAN on semiconductors and insulators without moments, the bulk modulus was typically 6% from the measured one (167 crystals), and the shear modulus 4%, mostly too high (57)."}, "notes": ["The constants are the independent ones, in Voigt's notation, with x along a and y in the plane of a and b.", "The first three moduli are a polycrystal's, as Hill's means of Reuss's and Voigt's bounds, and they give the sound speeds and the Debye temperature. The hydrostatic bulk modulus is a single crystal's, in the limit of zero pressure. The minimum conductivity is Cahill's estimate of what vibrations alone would carry in the same solid fully disordered, at high temperature, and isn't the crystal's.", "An elastically stable crystal can still have unstable vibrations.", "The values leave out spin–orbit coupling.", "The remaining notes are on the crystal's structure and ground state.", "The gap in r²SCAN is typically 20 to 30% too narrow, by our tests."], "values": {"bulk_modulus_GPa": 237, "shear_modulus_GPa": 114, "young_modulus_GPa": 296, "poisson_ratio": 0.29, "elastically_stable": true, "elastic_constants_GPa": {"C11": 447, "C12": 69.2, "C13": 156, "C33": 501, "C44": 116, "C66": 53.5}, "density_g_per_cm3": 6.95, "hydrostatic_bulk_modulus_GPa": 235, "bulk_modulus_bounds_GPa": [235, 240], "shear_modulus_bounds_GPa": [104, 125], "universal_anisotropy_index": 1.0, "bulk_over_shear_modulus": 2.08, "young_moduli_along_x_y_z_GPa": [397, 397, 406], "linear_compressibilities_along_x_y_z_per_TPa": [1.64, 1.64, 0.97], "longitudinal_sound_speed_km_per_s": 7.49, "transverse_sound_speed_km_per_s": 4.06, "mean_sound_speed_km_per_s": 4.53, "debye_temperature_K": 610, "minimum_lattice_thermal_conductivity_W_per_m_K": 1.8}, "measured": ["Measured: Young's modulus 297 GPa (powder, nanoindentation).", "Measured: density 6.97 g/cm³ (zircon type (hafnon), synthetic).", "Measured: density 7 g/cm³ (hafnon, zircon type).", "Measured: density 6.976 g/cm³ (hafnon, zircon type, from X-ray cell)."], "structure": {"origin_choice": 2, "cell": {"a": 6.582, "c": 5.971}, "sites": [["Hf", "4a", 0, 0.75, 0.125], ["Si", "4b", 0, 0.25, 0.375], ["O", "16h", 0, 0.0654, 0.1949]], "relaxed_in": "r²SCAN", "starting_structure": "a measured one from the Crystallography Open Database"}, "ground_state": {"method": "r²SCAN", "program": "dft", "energy_above_hull_meV_per_atom": 0, "magnetic_order": "none"}, "run_times": {"this_property": ["r²SCAN relaxation in a fixed cell for the elastic constants, 4 runs (12 atoms, 192 k-points): from 8 s (4 steps) to 39 s (6 steps) on 16 vCPUs, summing to 98 s."]}}